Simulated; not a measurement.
{"formula": "CaHPO4·2H2O", "space_group": "Cc", "property": "phonon spectrum", "method": {"name": "harmonic phonons by finite displacements in r²SCAN+rVV10", "program": "The DFT code for the forces and phonopy 4.13 for the interpolation, with our own scripts for the force constants and sums", "known_error": "In our tests of r²SCAN on insulators without moments, the highest optical frequency at Γ, without any longitudinal shift, was typically 1.3% from the measured one (91 crystals) and the entropy at 298 K 1.2% (62), with nine in ten within about 6 and 4%, but one soft polar mode was 30% too low."}, "notes": ["The force constants are from frozen waves at 6 distinct wavevectors, on a superlattice that is at least 11 Å across.", "The LO–TO splitting is from Born charges and ε∞ found by perturbation theory with r²SCAN.", "The optical frequencies at Γ are without the shift of the longitudinal modes.", "The sums over the modes are given whether or not the crystal survives to each temperature, and leave out anharmonicity and thermal expansion.", "An instability between the calculated wavevectors could be missed, as could a weak one to a uniform strain.", "The Debye temperature is that of a Debye spectrum with the same mean frequency, and can lie far from the usual one, which rests on the sound waves.", "The dispersion's lines are in the reciprocal axes of the conventional cell, and run from Γ up to the wave that doubles the primitive cell. A point with * is interpolated, which is least sure for the lowest branches, and can make a real mode imaginary. At ζ = 0 the longitudinal modes have their shift for that direction.", "Wavevectors q are in the reciprocal axes of the conventional cell. After ≡ comes the shortest equivalent one.", "The remaining notes are on the crystal's structure and ground state.", "The gap in r²SCAN+rVV10 is typically 20 to 30% too narrow, by our tests."], "caution": "Some of these results are doubtful; see the notes after them.", "values": {"has_imaginary_modes": false, "highest_frequency_cm-1": 3637, "optical_frequencies_at_gamma_cm-1": [106, 109, 121, 125, 138, 144, 150, 156, 163, 179, 184, 188, 199, 204, 211, 217, 226, 232, 241, 245, 252, 270, 272, 298, 312, 343, 349, 386, 406, 427, 447, 453, 489, 500, 517, 519, 540, 551, 563, 579, 586, 608, 660, 692, 725, 806, 809, 825, 836, 887, 898, 920, 924, 988, 1005, 1062, 1069, 1122, 1139, 1232, 1260, 1632, 1666, 1681, 1717, 3004, 3040, 3285, 3287, 3360, 3396, 3549, 3550, 3586, 3601], "highest_longitudinal_frequency_at_gamma_cm-1": 3637, "frequencies_at_zone_boundary_cm-1": {"q = (1, 0, 0) ≡ (0, 1, 0)": [33, 46, 93, 108, 115, 119, 134, 136, 147, 155, 163, 166, 177, 179, 190, 190, 196, 202, 218, 225, 232, 237, 251, 254, 258, 275, 303, 318, 355, 363, 386, 406, 427, 443, 459, 474, 513, 521, 531, 536, 553, 559, 576, 584, 613, 666, 697, 725, 809, 809, 830, 841, 893, 896, 911, 922, 988, 1013, 1062, 1092, 1137, 1142, 1258, 1261, 1632, 1668, 1681, 1723, 3005, 3064, 3285, 3287, 3360, 3426, 3550, 3552, 3587, 3637], "q = (1, 0, 1/2) ≡ (0, 1, 1/2)": [78, 78, 109, 109, 121, 121, 138, 138, 146, 146, 160, 160, 171, 171, 199, 199, 202, 202, 223, 223, 235, 235, 256, 256, 262, 262, 310, 310, 346, 346, 400, 400, 429, 429, 489, 489, 508, 508, 542, 542, 570, 570, 586, 586, 617, 617, 703, 703, 819, 819, 850, 850, 904, 904, 907, 907, 1001, 1001, 1082, 1082, 1140, 1140, 1237, 1237, 1663, 1663, 1692, 1692, 3035, 3035, 3296, 3296, 3381, 3381, 3558, 3558, 3594, 3594], "q = (1/2, 1/2, 0)": [79, 94, 98, 108, 116, 118, 132, 136, 145, 149, 156, 160, 173, 177, 191, 198, 200, 213, 216, 224, 235, 240, 252, 259, 268, 284, 308, 316, 346, 365, 400, 405, 415, 419, 476, 497, 507, 518, 523, 548, 565, 570, 578, 591, 600, 649, 682, 723, 790, 835, 849, 859, 887, 902, 920, 927, 1000, 1011, 1068, 1076, 1138, 1151, 1237, 1237, 1628, 1675, 1688, 1712, 3027, 3034, 3284, 3289, 3359, 3397, 3555, 3558, 3593, 3597], "q = (1/2, 1/2, 1/2)": [88, 101, 106, 114, 118, 123, 130, 131, 143, 157, 159, 170, 183, 185, 192, 208, 212, 215, 216, 225, 234, 238, 241, 258, 262, 267, 305, 313, 349, 352, 382, 400, 420, 432, 492, 504, 511, 520, 526, 536, 571, 575, 582, 596, 632, 637, 710, 719, 802, 803, 827, 854, 876, 898, 919, 927, 985, 1012, 1061, 1070, 1119, 1178, 1235, 1261, 1663, 1664, 1690, 1692, 3008, 3046, 3298, 3300, 3378, 3382, 3550, 3551, 3593, 3594], "q = (0, 0, 1/2)": [99, 99, 108, 108, 119, 119, 138, 138, 140, 140, 164, 164, 167, 167, 186, 186, 206, 206, 216, 216, 247, 247, 255, 255, 260, 260, 313, 313, 351, 351, 399, 399, 430, 430, 487, 487, 509, 509, 547, 547, 568, 568, 586, 586, 613, 613, 704, 704, 819, 819, 846, 846, 903, 903, 916, 916, 1002, 1002, 1081, 1081, 1136, 1136, 1237, 1237, 1664, 1664, 1690, 1690, 3036, 3036, 3298, 3298, 3379, 3379, 3557, 3557, 3593, 3593]}, "dispersion_cm-1": {"(ζ, 0, 0)": {"ζ = 0": [0, 0, 0, 106, 110, 121, 125, 140, 144, 150, 156, 163, 184, 187, 191, 199, 204, 211, 217, 230, 232, 241, 245, 254, 272, 291, 312, 320, 343, 349, 386, 406, 427, 447, 459, 489, 503, 519, 535, 540, 563, 565, 585, 586, 610, 660, 692, 730, 806, 812, 836, 865, 896, 898, 920, 924, 1005, 1009, 1063, 1069, 1122, 1167, 1232, 1262, 1632, 1666, 1685, 1717, 3021, 3039, 3285, 3287, 3360, 3396, 3549, 3559, 3594, 3601], "ζ = 1/2*": [84, 88, 105, 110, 114, 118, 131, 135, 143, 147, 156, 162, 173, 175, 195, 196, 206, 207, 220, 222, 239, 239, 251, 254, 276, 280, 312, 313, 347, 364, 400, 406, 416, 419, 476, 498, 506, 518, 523, 548, 567, 570, 576, 589, 602, 649, 682, 723, 790, 835, 850, 858, 888, 901, 921, 925, 1000, 1012, 1066, 1077, 1138, 1150, 1236, 1238, 1628, 1675, 1688, 1712, 3028, 3033, 3284, 3289, 3359, 3397, 3555, 3558, 3594, 3596], "ζ = 1": [33, 46, 93, 108, 115, 119, 134, 136, 147, 155, 163, 166, 177, 179, 190, 190, 196, 202, 218, 225, 232, 237, 251, 254, 258, 275, 303, 318, 355, 363, 386, 406, 427, 443, 459, 474, 513, 521, 531, 536, 553, 559, 576, 584, 613, 666, 697, 725, 809, 809, 830, 841, 893, 896, 911, 922, 988, 1013, 1062, 1092, 1137, 1142, 1258, 1261, 1632, 1668, 1681, 1723, 3005, 3064, 3285, 3287, 3360, 3426, 3550, 3552, 3587, 3637]}, "(0, ζ, 0)": {"ζ = 0": [0, 0, 0, 107, 109, 121, 125, 138, 145, 150, 156, 164, 179, 184, 188, 199, 207, 211, 226, 227, 235, 241, 252, 258, 270, 286, 298, 314, 343, 351, 386, 406, 432, 447, 453, 490, 500, 517, 528, 541, 551, 565, 579, 586, 608, 663, 697, 725, 809, 809, 825, 841, 887, 901, 920, 925, 988, 1009, 1062, 1093, 1139, 1139, 1259, 1260, 1632, 1669, 1681, 1722, 3004, 3067, 3285, 3287, 3360, 3426, 3550, 3552, 3586, 3637], "ζ = 1/2*": [23, 31, 68, 102, 110, 117, 132, 139, 144, 150, 161, 167, 180, 181, 193, 195, 198, 207, 218, 231, 236, 238, 249, 256, 263, 279, 302, 316, 351, 354, 388, 406, 430, 444, 457, 481, 509, 518, 529, 539, 551, 563, 577, 586, 611, 664, 697, 725, 809, 809, 827, 841, 889, 899, 916, 924, 988, 1011, 1062, 1093, 1137, 1141, 1259, 1261, 1632, 1668, 1681, 1722, 3004, 3066, 3285, 3287, 3360, 3426, 3550, 3552, 3587, 3637], "ζ = 1": [33, 46, 93, 108, 115, 119, 134, 136, 147, 155, 163, 166, 177, 179, 190, 190, 196, 202, 218, 225, 232, 237, 251, 254, 258, 275, 303, 318, 355, 363, 386, 406, 427, 443, 459, 474, 513, 521, 531, 536, 553, 559, 576, 584, 613, 666, 697, 725, 809, 809, 830, 841, 893, 896, 911, 922, 988, 1013, 1062, 1092, 1137, 1142, 1258, 1261, 1632, 1668, 1681, 1723, 3005, 3064, 3285, 3287, 3360, 3426, 3550, 3552, 3587, 3637]}, "(0, 0, ζ)": {"ζ = 0": [0, 0, 0, 106, 110, 121, 125, 138, 144, 150, 158, 163, 184, 184, 188, 199, 204, 213, 217, 226, 232, 245, 248, 263, 272, 288, 306, 312, 345, 349, 388, 408, 427, 447, 458, 489, 500, 519, 540, 545, 557, 563, 579, 586, 615, 660, 692, 726, 806, 810, 836, 848, 898, 903, 920, 924, 992, 1005, 1069, 1094, 1122, 1143, 1232, 1260, 1635, 1666, 1682, 1717, 3039, 3040, 3287, 3314, 3361, 3396, 3549, 3557, 3591, 3601], "ζ = 1/4*": [54, 56, 87, 113, 118, 125, 128, 140, 140, 145, 163, 164, 171, 175, 192, 194, 199, 205, 214, 219, 237, 246, 252, 259, 269, 282, 311, 311, 348, 350, 387, 416, 418, 443, 470, 490, 510, 512, 542, 546, 564, 565, 583, 585, 604, 647, 694, 718, 812, 815, 841, 848, 899, 904, 917, 921, 995, 1006, 1073, 1090, 1127, 1142, 1231, 1251, 1647, 1667, 1683, 1709, 3038, 3038, 3290, 3308, 3367, 3391, 3552, 3558, 3592, 3598], "ζ = 1/2": [99, 99, 108, 108, 119, 119, 138, 138, 140, 140, 164, 164, 167, 167, 186, 186, 206, 206, 216, 216, 247, 247, 255, 255, 260, 260, 313, 313, 351, 351, 399, 399, 430, 430, 487, 487, 509, 509, 547, 547, 568, 568, 586, 586, 613, 613, 704, 704, 819, 819, 846, 846, 903, 903, 916, 916, 1002, 1002, 1081, 1081, 1136, 1136, 1237, 1237, 1664, 1664, 1690, 1690, 3036, 3036, 3298, 3298, 3379, 3379, 3557, 3557, 3593, 3593]}}, "density_of_states": {"bin_width_cm-1": 200, "percent_of_modes": [20, 19, 17, 6, 11, 7, 3, 0, 5, 0, 0, 0, 0, 0, 0, 3, 5, 5, 1]}, "mean_frequency_cm-1": 922, "mean_frequency_by_element_cm-1": {"Ca": 220, "H": 1675, "P": 637, "O": 459}, "debye_temperature_of_the_mean_frequency_K": 1769, "widest_gap_cm-1": 1281, "branch_groups": [{"branches": 28, "range_cm-1": [0, 321], "kinetic_energy_percent": {"O": 70, "Ca": 19}}, {"branches": 2, "range_cm-1": [343, 365], "kinetic_energy_percent": {"O": 67, "Ca": 24}}, {"branches": 16, "range_cm-1": [381, 666], "kinetic_energy_percent": {"O": 53, "H": 38}}, {"branches": 2, "range_cm-1": [682, 739], "kinetic_energy_percent": {"H": 93}}, {"branches": 4, "range_cm-1": [788, 865], "kinetic_energy_percent": {"H": 61, "O": 30}}, {"branches": 4, "range_cm-1": [875, 929], "kinetic_energy_percent": {"H": 81, "O": 13}}, {"branches": 2, "range_cm-1": [984, 1015], "kinetic_energy_percent": {"O": 78, "P": 17}}, {"branches": 2, "range_cm-1": [1061, 1094], "kinetic_energy_percent": {"O": 57, "P": 37}}, {"branches": 2, "range_cm-1": [1118, 1187], "kinetic_energy_percent": {"O": 54, "P": 41}}, {"branches": 2, "range_cm-1": [1231, 1263], "kinetic_energy_percent": {"H": 84}}, {"branches": 4, "range_cm-1": [1628, 1723], "kinetic_energy_percent": {"H": 93}}, {"branches": 2, "range_cm-1": [3004, 3067], "kinetic_energy_percent": {"H": 93}}, {"branches": 2, "range_cm-1": [3284, 3320], "kinetic_energy_percent": {"H": 94}}, {"branches": 2, "range_cm-1": [3359, 3426], "kinetic_energy_percent": {"H": 94}}, {"branches": 2, "range_cm-1": [3549, 3560], "kinetic_energy_percent": {"H": 96}}, {"branches": 2, "range_cm-1": [3586, 3637], "kinetic_energy_percent": {"H": 93}}], "zero_point_energy_meV_per_atom": 171.5, "vibrational_free_energy_meV_per_atom": {"50 K": 171, "100 K": 170, "200 K": 164, "298 K": 153, "600 K": 93, "1000 K": -30}, "vibrational_entropy_J_per_K_mol_atoms": {"50 K": 0.8, "100 K": 3.2, "200 K": 8.6, "298 K": 13.3, "600 K": 24.4, "1000 K": 34.3}, "isochoric_heat_capacity_J_per_K_mol_atoms": {"50 K": 1.9, "100 K": 5.5, "200 K": 10.2, "298 K": 13.3, "600 K": 18.1, "1000 K": 20.7}, "isochoric_specific_heat_at_298_K_J_per_g_K": 1.0, "mean_on_site_force_constant_N_per_m": {"Ca": 138, "H": 253, "P": 1040, "O": 430}, "rms_displacement_along_one_axis_at_298_K_Å": {"Ca": 0.094, "H": 0.171, "P": 0.086, "O": 0.119}, "rms_displacement_along_one_axis_at_0_K_Å": {"Ca": 0.049, "H": 0.138, "P": 0.043, "O": 0.067}, "rms_displacement_by_axis_at_298_K_Å": {"Ca": {"a": 0.089, "b": 0.096, "c": 0.091}, "H": {"a": 0.187, "b": 0.156, "c": 0.181}, "P": {"a": 0.08, "b": 0.086, "c": 0.084}, "O": {"a": 0.125, "b": 0.109, "c": 0.125}}}, "measured": ["Measured: heat capacity 197.07 J/(mol K) for CaHPO4(H2O)2 (single crystal, 298 K).", "Measured: heat capacity 197 J/(mol K) for CaHPO4(H2O)2 (298 K).", "Measured: standard entropy 189.45 J/(mol K) for CaHPO4(H2O)2 (brushite, 298 K)."], "structure": {"cell": {"a": 6.279, "b": 15.057, "c": 5.773, "beta": 119.43}, "sites": [["Ca", "4a", 0, 0.171, 0], ["H", "4a", 0.0973, 0.4341, 0.0972], ["H", "4a", 0.2435, 0.0867, 0.5341], ["H", "4a", 0.2494, 0.0079, 0.3588], ["H", "4a", 0.2663, 0.4874, 0.753], ["H", "4a", 0.2919, 0.3296, 0.8895], ["P", "4a", 0.4823, 0.1771, 0.9857], ["O", "4a", 0.0731, 0.2822, 0.3099], ["O", "4a", 0.2199, 0.3683, 0.7276], ["O", "4a", 0.2475, 0.0732, 0.3688], ["O", "4a", 0.2622, 0.4482, 0.2377], ["O", "4a", 0.2879, 0.1059, 0.8517], ["O", "4a", 0.387, 0.2472, 0.1061]], "relaxed_in": "r²SCAN+rVV10", "starting_structure": "a measured one, of the deuterated compound, from the Crystallography Open Database"}, "ground_state": {"method": "r²SCAN+rVV10", "program": "dft", "energy_above_hull_meV_per_atom": 0, "magnetic_order": "none"}, "notes_on_the_results": {"notes": ["The zone's boundary is listed only where a wave doubles the cell. The softest mode there has 56% of its kinetic energy on O, 24% on Ca and 18% on P, and moves the atoms mostly along a.", "The displacements are rough, since they rest on long waves that slide layers, chains or molecules past one another."]}, "run_times": {"this_property": ["r²SCAN+rVV10 single point (26 atoms, 48 k-points): 19 s on 4 vCPUs (AMD EPYC).", "r²SCAN+rVV10 single point, 351 runs: from 5 s (26 atoms, 48 k-points) to 17 s (52 atoms, 24 k-points) on 16 vCPUs, summing to 69 min.", "r²SCAN DFPT permittivity and Born charges with their ground state (26 atoms, 40 k-points, further k-points of its own for the field's response): 14 s on 16 vCPUs (AMD EPYC).", "phonopy, phonon spectrum and thermal properties from given force constants (26 atoms): 15 s on 4 vCPUs (AMD EPYC).", "phonopy, phonon density of states from given force constants (26 atoms): 7 s on 4 vCPUs (AMD EPYC).", "phonopy, phonon dispersion from given force constants (26 atoms): 2 s on 4 vCPUs (AMD EPYC).", "Together these used 18 vCPU-hours."]}}